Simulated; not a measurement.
{"formula": "Pt2Ge", "space_group": "P-62m", "property": "relaxed structure and ground state", "method": {"name": "r²SCAN", "program": "VASP 6.6.1", "in_general": "The crystal is relaxed with density functional theory in VASP, a plane-wave PAW code, using r²SCAN, a meta-GGA functional, with spin. DFT starts from a learned potential's guess (PET-MAD or PET-OMat) where that lies near the starting structure, and from the starting structure too where the guess goes far. A few collinear magnetic orders are tried wherever a moment survives, and the relaxation keeps the starting symmetry unless such an order lowers it. All this is at 0 K, for perfectly ordered crystals, without zero-point energy, spin–orbit coupling, a Hubbard U or long-range dispersion forces. VASP gives the energies, forces and stresses, and our own optimiser moves the atoms and the cell, with the stress corrected for the finite cutoff."}, "structure": {"cell": {"a": 6.721, "c": 3.564}, "sites": [["Pt", "3f", 0.379, 0, 0], ["Pt", "3g", 0.718, 0, 0.5], ["Ge", "1a", 0, 0, 0], ["Ge", "2d", "1/3", "2/3", 0.5]], "relaxed_in": "r²SCAN", "starting_structure": "a calculated one from the Materials Project", "before_relaxation": {"space_group": "P-62m", "cell": {"a": 6.744, "c": 3.541}, "sites": [["Pt", "3f", 0.3782, 0, 0], ["Pt", "3g", 0.7169, 0, 0.5], ["Ge", "1a", 0, 0, 0], ["Ge", "2d", "1/3", "2/3", 0.5]]}}, "values": {"volume_Å3_per_atom": 15.49, "density_g_per_cm3": 16.53, "formation_energy_eV_per_atom": -0.364, "cohesive_energy_eV_per_atom": 5.42, "band_gap_eV": 0.0, "magnetic_order": "none"}, "notes_on_the_results": {"notes": ["Relaxed Pt₂Ge: space group P-62m, 9 atoms in the primitive cell, 15.49 Å³ per atom, 16.53 g/cm³", "Neighbours: Pt1 has 5 Ge (1 at 2.55 and 4 at 2.76 Å) and 6 Pt (2 at 2.89 and 4 at 2.90 Å). Pt2 has 4 Ge (2 at 2.43 and 2 at 2.60 Å) and 6 Pt (2 at 2.89 and 4 at 2.90 Å). Ge1 has 9 Pt (3 at 2.55 and 6 at 2.60 Å) [tricapped trigonal prism]. Ge2 has 9 Pt (3 at 2.43 and 6 at 2.76 Å). The shortest Ge–Ge distance is 3.56 Å.", "Formation energy: −0.364 eV per atom, from fcc Pt (space group Fm-3m) and Ge (space group Fd-3m).", "Cohesive energy: 5.42 eV per atom, from free atoms. The elements' own are Pt 5.65, Ge 3.87. These all leave out spin–orbit coupling, which usually lowers a free atom's energy more than a bound one's, and so would probably lower the crystal's cohesive energy by up to about 0.40 eV per atom.", "Magnetism: no moments. No lower state came from starting with parallel spins.", "Band gap (r²SCAN): none, so it is a metal. Its electrons could fill whole bands, but these overlap the next by at least 1.48 eV. The density of states at the Fermi level, averaged over about 0.1 eV, is 0.18 per eV per atom."]}, "run_times": {"this_calculation": ["VASP, r²SCAN single point, 4 runs (9 atoms): from 2.3 min (45 k-points, spin-polarised, light settings) to 4.6 min (396 k-points) on 4 vCPUs (AMD EPYC), summing to 14 min.", "The learned potential PET-OMat, finite-difference Hessian to precondition DFT's relaxation, 2 runs (9 atoms): 10 to 11 s each on 4 vCPUs (AMD EPYC).", "VASP, r²SCAN relaxation, 2 runs (9 atoms, 2 steps): 2.9 min (225 k-points) and 4.2 min (396 k-points) on 16 vCPUs.", "VASP, r²SCAN single point with band energies (9 atoms, 396 k-points, bands at 98 k-points): 4.3 min on 16 vCPUs (Intel Xeon).", "Together these used 4.0 vCPU-hours."]}}